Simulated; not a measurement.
{"formula": "Fe2Ni5Rh5", "space_group": "C2/m", "property": "Bader charges", "method": {"name": "r²SCAN, with Bader's analysis of the density", "program": "our DFT code", "known_error": "In our tests on over 100 crystals, our DFT code's and VASP's mean charges of an element differed by 0.01 e in the median, and by about 0.3 e at most, in perchlorates, where our DFT code's match a calculation with all the electrons."}, "notes": ["Sites are numbered by element in the order of the structure's list, and are given only where an element's atoms differ by 0.05 e or more.", "A Bader charge is not an oxidation state: in a salt it's usually smaller, and in an alloy it also counts how the atoms share the space.", "Our own script averages the atoms' charges, and gives any maximum of the density on a bond between two like atoms of a non-metal or metalloid to those atoms.", "Electrons between the atoms, as in an electride, count as an atom's unless the density has a maximum there.", "The remaining notes are on the crystal's structure and ground state.", "r²SCAN puts the magnetic metals Cr, Fe and Co too low in energy beside many of their compounds, so one that has been made can seem unstable, most of all where that element is among its competing phases.", "r²SCAN can give a metal moments that are too large, or that the real one lacks, and can choose the wrong order."], "caution": "The crystal's structure or ground state is in some doubt; see the notes after the results.", "structure": {"cell": {"a": 11.191, "b": 3.689, "c": 8.107, "beta": 117.08}, "sites": [["Fe", "4i", 0.3405, 0, 0.0037], ["Ni", "2a", 0, 0, 0], ["Ni", "4i", 0.0809, 0, 0.7514], ["Ni", "4i", 0.1645, 0, 0.5003], ["Rh", "2d", 0, 0.5, 0.5], ["Rh", "4i", 0.2504, 0, 0.2409], ["Rh", "4i", 0.4167, 0, 0.749]], "relaxed_in": "r²SCAN", "starting_structure": "a calculated one from the Alexandria database"}, "values": {"mean_charges_e": {"Fe": 0.61, "Ni": 0.09, "Rh": -0.34}, "charges_of_unlike_sites_e": {"Ni1": 0.02, "Ni2": 0.04, "Ni3": 0.18, "Rh1": -0.18, "Rh2": -0.41, "Rh3": -0.34}, "mean_basin_volumes_Å3": {"Fe": 10.2, "Ni": 10.9, "Rh": 14.8}}, "ground_state": {"method": "r²SCAN", "program": "our DFT code", "energy_above_hull_meV_per_atom": 53, "magnetic_order": "ferromagnetic"}, "notes_on_the_results": {"notes": ["The remaining notes are on the crystal's structure and ground state.", "The ground state leaves out spin–orbit coupling, which is strong on Rh, and can change or remove the moments, and with them the order and any gap."]}, "run_times": {"this_property": ["Our DFT code, r²SCAN single point with Bader charges (12 atoms, 735 k-points, spin-polarised): 86 s on 16 vCPUs (AMD EPYC)."]}}